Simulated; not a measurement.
{"formula": "KMnRuO6", "space_group": "P312", "property": "effective masses", "method": {"name": "r²SCAN without spin–orbit coupling or phonons, as the bare bands' conductivity masses, averaged over each edge's carriers at 300 K", "program": "The DFT code and BoltzTraP2 26.3.1"}, "notes": ["A carrier's mass is the harmonic mean over directions.", "The distance to the next band is the least at one k-point, among the states within 0.1 eV of the edge.", "The masses are averaged over magnetic domains.", "The moments are held in their order, which a real crystal may have lost at 300 K. Another order, even of nearly the same energy, can halve or double a heavy mass.", "Values are capped at 50 mₑ. A heavier mass is only rough, and the interpolation's noise can make it far too light.", "The magnetic cell is 4 times as large as the crystal's primitive cell. That folds the bands, so the next band can be the same one, brought from another wavevector.", "The remaining notes are on the crystal's structure and ground state.", "r²SCAN can choose the wrong magnetic order, or give one to a crystal that really has none."], "caution": "Some of these results are doubtful; see the notes after them.", "structure": {"cell": {"a": 5.042, "c": 5.874}, "sites": [["K", "1a", 0, 0, 0], ["Mn", "1d", "1/3", "2/3", 0.5], ["Ru", "1f", "2/3", "1/3", 0.5], ["O", "6l", 0.3984, -0.0024, 0.6808]], "relaxed_in": "r²SCAN", "starting_structure": "a calculated one from the Alexandria database"}, "values": {"electron_mass_mₑ": 6.0, "electron_masses_by_direction_mₑ": {"in the ab plane": 4.1, "along c": "over 50"}, "electron_density_of_states_mass_mₑ": 10, "effective_density_of_conduction_states_at_300_K_per_cm3": 8.5e+20, "distance_to_the_next_conduction_band_of_its_spin_eV": 0.0, "hole_mass_mₑ": 48, "hole_masses_by_direction_mₑ": {"in the ab plane": 45, "along c": "over 50"}, "hole_density_of_states_mass_mₑ": 17, "effective_density_of_valence_states_at_300_K_per_cm3": 1.8e+21, "distance_to_the_next_valence_band_of_its_spin_eV": 0.04}, "ground_state": {"method": "r²SCAN", "program": "dft", "energy_above_hull_meV_per_atom": 97, "magnetic_order": "antiferromagnetic", "kind_of_order_is_decided_in_this_method": false}, "notes_on_the_results": {"notes": ["Electrons: 4.09 mₑ in the ab plane and 160 along c, with a harmonic mean of 6.05. Their density-of-states mass, with all bands and valleys, is 10.4 mₑ. At the edge's own wavevector, the next band of its spin lies 0.17 eV higher. Among the states within 0.1 eV of the edge, that vertical distance falls to zero.", "Holes: 45.2 mₑ in the ab plane and 56 along c, with a harmonic mean of 48.2. Their density-of-states mass, with all bands and valleys, is 17.5 mₑ. At the edge's own wavevector, the next band of its spin lies 0.10 eV lower. Among the states within 0.1 eV of the edge, that vertical distance falls to about 0.04 eV.", "HSE06 puts a band edge in another valley, so the masses may differ from these.", "The gap of these bands, 0.62 eV, is well under HSE06's, 1.78, but HSE06 can overstate the gaps of such compounds, so either may be the nearer.", "The remaining notes are on the crystal's structure and ground state.", "The magnetic order is undecided, since the states that were compared may fill their orbitals differently.", "In its magnetic order, a distortion shifts atoms by up to 0.06 Å, which is averaged out in the structure that is given.", "Without a U, the gap in r²SCAN of a compound with moments on an open d shell can be several times too narrow.", "The ground state leaves out spin–orbit coupling, which is strong on Ru, and can change or remove the moments, and with them the order and any gap."], "on_the_method": {"known_error": "We have no test on magnets or on bands as narrow as its electrons' and holes', whose masses depend strongly on the functional, and whose real carriers often hop as small polarons."}}, "run_times": {"this_property": ["r²SCAN single point with band energies, 7 runs (36 atoms, 128 k-points, spin-polarised): from 33 s (bands at 14 k-points) to 10 min (bands at 320 k-points) on 16 vCPUs, summing to 38 min.", "BoltzTraP2, band interpolation and Boltzmann transport (36 atoms, 22 bands, 506 irreducible k-points): 24 s on 4 vCPUs (AMD EPYC).", "Together these used 10 vCPU-hours."]}}